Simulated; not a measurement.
{"formula": "Y2HfO5", "space_group": "Pnma", "property": "relaxed structure and formation energy", "method": {"name": "r²SCAN", "program": "dft", "known_error": "On oxides and halides in our tests, it missed measured formation enthalpies by 0.07 eV per atom and volumes by 1% on average. Its competing phases and elements may have used one too. Put on one zero, their energies agreed within 0.13 meV per atom in nine of ten, but about one magnetic run in fifty ended in another state."}, "notes": ["A learned potential took the relaxation's first steps, and DFT finished it. No distortion of lower symmetry was looked for, except any that an order of spins or orbitals brings, so the crystal may be unstable against one.", "The values with spin–orbit coupling rest on a further run, with no atom moved. All the others leave it out.", "The hull is built from a list of measured and predicted phases of these elements, in the same method. Most of those were relaxed by a learned potential and then loosely by DFT, which in a few left the potential's cell as it was.", "In our tests the cohesive energies of 22 transition metals missed by 0.4 eV per atom on average, and a compound carries its elements' errors in proportion.", "A label such as Y1 counts that element's sites, in the structure's order.", "The formation energy is relative to hcp Y (ferromagnetic in r²SCAN, unlike the real metal; the moments lower that metal by about 40 meV per Y atom), hcp Hf and O₂ molecules.", "The gap in r²SCAN is typically 20 to 30% too narrow, by our tests."], "values": {"formation_energy_eV_per_atom": -3.802, "energy_above_hull_meV_per_atom": 72, "cohesive_energy_eV_per_atom": 7.4, "band_gap_eV": 4.58, "gap_is_direct": false, "least_direct_gap_eV": 4.61, "density_g_per_cm3": 6.39, "volume_Å3_per_atom": 14.18, "magnetic_order": "none", "formation_energy_with_spin_orbit_eV_per_atom": -3.802, "band_gap_with_spin_orbit_eV": 4.58, "least_direct_gap_with_spin_orbit_eV": 4.61, "dimensions_of_bonding": 3, "is_polar": false, "nearest_neighbours_Å": {"Hf–O": 1.94, "Y–O": 2.28}, "neighbours": {"Y1 and Y2": "7 O at 2.28 to 2.40 Å", "Hf": "5 O at 1.94 to 2.03 Å [HfO₅ square pyramid]", "O1 and O2": "1 Hf at 2.00 to 2.03 Å and 3 Y at 2.28 to 2.35 Å", "O3": "2 Hf at 2.02 Å (134° apart) and 2 Y at 2.38 and 2.40 Å", "O4": "1 Hf at 1.94 Å and 2 Y at 2.38 Å", "O5": "4 Y (2 at 2.36 and 2 at 2.37 Å)"}, "shortest_distances_of_other_pairs_Å": {"Y–Hf": 3.46, "Y–Y": 3.61, "Hf–Hf": 3.72}, "lowest_mixture_of_other_formulas": [{"formula": "Y4Hf3O12", "space_group": "P-1", "share_of_atoms": 0.792, "formation_energy_eV_per_atom": -3.875, "structure_is_from": "our own calculations"}, {"formula": "Y2O3", "space_group": "Ia-3", "share_of_atoms": 0.208, "formation_energy_eV_per_atom": -3.871, "structure_is_from": "the Materials Project"}], "energy_above_that_mixture_meV_per_atom": 72}, "structure": {"cell": {"a": 10.605, "b": 3.724, "c": 11.491}, "sites": [["Y", "4c", 0.1281, 0.25, 0.2265], ["Y", "4c", 0.1301, 0.25, 0.5609], ["Hf", "4c", 0.1625, 0.25, 0.8904], ["O", "4c", 0.2347, 0.25, 0.0543], ["O", "4c", 0.2436, 0.25, 0.7332], ["O", "4c", 0.2627, 0.25, 0.392], ["O", "4c", 0.4848, 0.25, 0.6496], ["O", "4c", 0.5001, 0.25, 0.1055]], "relaxed_in": "r²SCAN", "before_relaxation": {"source": "a calculated one from the Materials Project", "space_group": "Pnma", "cell": {"a": 10.755, "b": 3.744, "c": 11.63}, "sites": [["Y", "4c", 0.122, 0.25, 0.2239], ["Y", "4c", 0.1304, 0.25, 0.5608], ["Hf", "4c", 0.1701, 0.25, 0.8857], ["O", "4c", 0.2298, 0.25, 0.0514], ["O", "4c", 0.2506, 0.25, 0.7295], ["O", "4c", 0.255, 0.25, 0.3886], ["O", "4c", 0.4947, 0.25, 0.6562], ["O", "4c", 0.4957, 0.25, 0.1046]]}}, "notes_on_the_results": {"notes": ["Through its 7 O, Y1 shares edges with 5 Y and 2 Hf, and corners with 2 Y and 3 Hf. Through its 7 O, Y2 shares edges with 7 Y and 2 Hf, and corners with 2 Y and 1 Hf. Through its 5 O, Hf shares edges with 4 Y, and corners with 4 Y and 2 Hf (Hf–O–Hf 134°).", "Another structure of this formula, one from the Materials Project in space group Pnma too but with its atoms arranged differently, lies 40 meV per atom below the crystal. That structure has a formation energy of −3.842 eV per atom and 13.7 Å³ per atom, and is listed with 32 atoms in its primitive cell. On its own mesh of k-points, that structure's gap is 4.3 eV in r²SCAN.", "No moments survive from a start with parallel spins.", "The band gap is indirect, from a point near k = (0, 0.39, 0) to Γ. The least direct gap lies at Γ. Here k is in the reciprocal axes of the conventional cell."]}, "run_times": {"relaxation_and_ground_state": ["The learned potential PET-MAD, first guess at the structure, which DFT may not use (32 atoms): 21 s on 4 vCPUs (AMD EPYC).", "r²SCAN single point, 2 runs (32 atoms): 18 s (12 k-points) and 33 s (24 k-points, spin-polarised) on 4 vCPUs (AMD EPYC).", "r²SCAN single point (32 atoms, 90 k-points): 17 s on 16 vCPUs (AMD EPYC).", "r²SCAN relaxation (32 atoms, 24 k-points, 5 steps): 13 s on 16 vCPUs (AMD EPYC).", "r²SCAN single point with band energies, 2 runs (32 atoms, 24 k-points): 13 s (bands at 11 k-points) and 20 s (bands at 63 k-points) on 16 vCPUs (AMD EPYC).", "r²SCAN+SOC single point with band energies (32 atoms, 12 k-points, bands at 14 k-points): 21 s on 16 vCPUs (AMD EPYC).", "Together these used 27 vCPU-minutes."]}}